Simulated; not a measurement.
{"formula": "GeP2", "space_group": "Pbam", "property": "point defect", "of": {"defect": "S on P's site", "site": ["P", "4g", 0.1561, 0.2957, 0]}, "method": {"name": "HSE06 supercell at one k-point, with the atoms held where r²SCAN+rVV10 left them after a search in PBEsol, and corrected for its size", "program": "VASP 6.6.1, with our DFT code for the band gap and the permittivities, and pydefect 0.10.1 for the correction"}, "notes": ["Charges from +1 to −1 were calculated, in a supercell of 72 atoms whose images lie 10.1 Å apart. There, at one mean-value k-point, away from Γ, VASP relaxed 13 defect structures with PBEsol, and then, with r²SCAN+rVV10, the best at each charge that the defect held. A relaxation stops, often at its first step in the second functional, once it is predicted to gain under 4 meV more in the first or 8 meV in the second, and that gain is counted. One that runs out of steps may have up to 50 meV left. The size correction (after Kumagai and Oba) uses a static permittivity of 9.5 to 12.1 by axis. Of three sites it is on the one that is lowest at a charge of +1, by 0.02 and 0.49 eV in PBEsol. Its other charges were started only there, and on another site its levels may differ. Of the four sites that P has, only three were calculated.", "Only the nearest neighbours are listed, so longer bonds may be left out.", "The remaining notes are on the crystal's structure and ground state.", "The gap in r²SCAN+rVV10 is typically 20 to 30% too narrow, by our tests."], "caution": "Some of these results are doubtful; see the notes after them.", "values": {"host_band_gap_eV": 1.64, "stable_charges": [1, -1], "further_charges_may_be_stable": true, "transition_levels": [{"charges": "+1/-1", "above_valence_band_eV": 1.56, "below_conduction_band_eV": 0.08}]}, "structure": {"cell": {"a": 10.056, "b": 14.477, "c": 3.504}, "sites": [["Ge", "4g", 0.0849, 0.1429, 0], ["Ge", "4h", 0.1978, 0.7686, 0.5], ["P", "4g", 0.1561, 0.2957, 0], ["P", "4g", 0.2242, 0.5486, 0], ["P", "4h", 0.0542, 0.8959, 0.5], ["P", "4h", 0.1123, 0.6121, 0.5]], "relaxed_in": "r²SCAN+rVV10", "starting_structure": "a guess, made by putting other elements into another crystal's structure, and relaxing or resizing it with learned potentials"}, "ground_state": {"method": "r²SCAN+rVV10", "program": "our DFT code", "energy_above_hull_meV_per_atom": 3, "magnetic_order": "none"}, "notes_on_the_results": {"notes": ["VASP then ran HSE06 on three of the defect's structures and on the perfect cell, with the atoms held. Those are the states that were stable in r²SCAN or might become so, and the hybrid hasn't tested any other charge. The valence-band top is the perfect cell's highest level, moved by r²SCAN's step from its k-point to the true top, and the gap of 1.6 eV is HSE06's by our DFT code.", "As the Fermi level rises through the gap, the defect's charge goes from +1 to −1. (+1/−1) lies 1.56 eV above the valence-band top and 0.08 eV below the conduction-band bottom. It takes more than one electron at once, but there the charge 0 lies 0.01 eV higher, so near that a negative U isn't shown.", "Counting from the valence-band top, the study from r²SCAN+rVV10's energies, in the same gap, has (+1/−1) at 1.47 eV.", "At a charge of +1, it has 3 Ge at 2.33 to 2.36 Å, where P had 3 Ge at 2.32 Å. At a charge of −1, it has 2 Ge at 2.27 to 2.35 Å, where P had 3 Ge at 2.32 Å (of which 1 Ge is now 2.82 Å away), and lies 0.5 Å off the site.", "The level (+1/−1) lies so near the conduction-band bottom that the charge −1 may not be stable.", "The remaining notes are on the crystal's structure and ground state.", "Learned potentials relaxed some other structures of this formula and put them higher, and DFT didn't calculate them, so one may still be lower."], "on_the_method": {"known_error": "Twenty donors' levels were 0.13 eV from measured ones on average, but the eight deeper than 0.1 eV were 0.3 off and the worst 1.2."}}, "run_times": {"this_property": ["Our DFT code, r²SCAN single point (24 atoms, 20 k-points): 12 s on 4 vCPUs (AMD EPYC).", "Our DFT code, r²SCAN single point (24 atoms, 84 k-points): 12 s on 16 vCPUs (AMD EPYC).", "Our DFT code, r²SCAN single point with band energies, 2 runs (24 atoms, 20 k-points): 8 s (bands at 14 k-points) and 15 s (bands at 43 k-points) on 16 vCPUs (AMD EPYC).", "Our DFT code, r²SCAN single point with band energies, 2 runs (24 atoms, 20 k-points): 14 s (bands at 7 k-points) and 17 s (bands at 12 k-points) on 4 vCPUs (AMD EPYC).", "Our DFT code, HSE06 single point with band energies (24 atoms, 32 k-points, bands at 3 k-points): 3.4 min on 32 vCPUs (Intel Xeon).", "Our DFT code, r²SCAN single point with band energies (24 atoms, 32 k-points, bands at 4 k-points): 28 s on 4 vCPUs (Intel Xeon).", "Our DFT code, r²SCAN DFPT Γ-point phonons, permittivity and Born charges with their ground state (24 atoms, 60 k-points, further k-points of its own for the field's response): 7.1 min on 16 vCPUs (Intel Xeon).", "pydefect, finite-size charge corrections, 14 runs: 2 to 3 s each on 4 vCPUs (AMD EPYC), summing to 31 s.", "Its runs, timed or not, include those on the perfect crystal, and the semilocal search for the defect's structures."]}}